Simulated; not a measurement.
{"formula": "LiTlReCl6", "space_group": "P-31c", "property": "refractive index and optical absorption", "method": {"name": "r²SCAN+rVV10 by independent particles, moved to HSE06's gap, without excitons, local fields, phonons or spin–orbit coupling", "program": "dft", "known_error": "We have no test on magnets, and in our tests on 54 other crystals with direct gaps over 1.2 eV, it missed the refractive index measured below the gap by 3% on average."}, "notes": ["Spin–orbit coupling, which is left out, may change the gap and this spectrum.", "The onsets share the error of HSE06's gap. In our one test on a magnet of a 4d or 5d metal HSE06's gap was about 2 eV wider than the measured one, and in 44 magnetic insulators of 3d metals it missed by 0.7 eV on average.", "The remaining notes are on the crystal's structure and ground state.", "Without a U, the gap in r²SCAN+rVV10 of a compound with moments on an open d shell can be several times too narrow.", "With spin–orbit coupling a gap in r²SCAN+rVV10 is usually too narrow, so it needn't be nearer the real one than the gap without.", "The magnetic orders were compared without spin–orbit coupling, which is strong on Re, and can change which is lowest.", "r²SCAN+rVV10 can choose the wrong magnetic order, or give one to a crystal that really has none."], "caution": "Some of these results are doubtful; see the notes after them.", "structure": {"cell": {"a": 6.355, "c": 13.867}, "sites": [["Li", "2c", "1/3", "2/3", 0.25], ["Tl", "2b", 0, 0, 0], ["Re", "2d", "2/3", "1/3", 0.25], ["Cl", "12i", 0.0198, 0.3752, 0.6513]], "relaxed_in": "r²SCAN+rVV10", "starting_structure": "a calculated one from the Alexandria database"}, "values": {"refractive_index_at_long_wavelengths": 1.94, "electronic_permittivity": 3.75, "refractive_index_at_589_nm": 2.02, "refractive_index_at_589_nm_by_polarisation": {"across c": 2.0, "along c": 2.05}, "birefringence_at_long_wavelengths": 0.041, "birefringence_at_589_nm": 0.054, "abbe_number": 13, "onset_of_direct_absorption_at_1_per_μm_eV": 2.92, "onset_above_band_gap_eV": 0.1, "onset_of_direct_absorption_at_10_per_μm_eV": 3.09, "direct_absorption_at_589_nm_per_μm": 0, "efficiency_of_an_ideal_solar_cell_0.5_μm_thick_by_direct_absorption_percent": 4.6}, "ground_state": {"method": "r²SCAN+rVV10", "program": "dft", "energy_above_hull_meV_per_atom": 37, "magnetic_order": "antiferromagnetic"}, "notes_on_the_results": {"notes": ["Every transition is moved up by 0.99 eV, which makes the least direct gap 2.82 eV, as in HSE06. That is also its band gap.", "The transition across r²SCAN+rVV10's least direct gap is forbidden or nearly so: its Kane energy 2|p|²/m is under 0.01 eV. The first transition at that point whose mean Kane energy is 1 eV or more lies 2.08 eV higher.", "The polarisations' onsets lie close together: their spread, from where one reaches 1 per μm to where all do, is 0.04 eV.", "Up to 10 eV, the mean ε₂, smoothed by 0.1 eV, has 5 peaks, of which the lowest in energy and the most prominent are 1.2 at 3.1 eV, 3.8 at 5.1 eV, 4.3 at 7.0 eV and 4.9 at 8.0 eV.", "Sunlight (AM1.5G) offers 2.9 mA/cm² above the band gap of 2.82 eV, of which a film 500 nm thick on a mirror, with no reflection at its front, absorbs 2.0. With only the radiative loss of a perfect absorber with that gap, a film's efficiency would be 4.6%.", "In a magnet one shift for all transitions is crude, and those within an ion's own shell, which colour many such crystals, are missing. Its magnetic order, with its orbitals, has less symmetry than the given structure, and so adds to any difference between polarisations. Domains, or warmth, would average that part out. With Tl, spin–orbit coupling could lower the edge by anything from almost nothing to about 1.2 eV, and no value from this spectrum is corrected for that. If p, d or f levels of Tl and Re form a band edge, spin–orbit coupling mixes them, which can brighten a weak or forbidden transition, though not one that parity forbids.", "The order of its spins splits polarisations that the given structure makes alike, so the spread of the onsets is unsure, and the birefringence may owe something to that order.", "The remaining notes are on the crystal's structure and ground state.", "The ground state's band edges weren't searched for again with spin–orbit coupling, so its gap with that may be too wide."]}, "run_times": {"this_property": ["HSE06 single point with band energies (36 atoms, 6 k-points, bands at 8 k-points, spin-polarised): 2.6 min on 32 vCPUs (Intel Xeon).", "r²SCAN+rVV10 single point with independent-particle optics (36 atoms, 54 k-points, 339 bands, k·p interpolation between the k-points, spin-polarised): 5.1 min on 16 vCPUs (Intel Xeon).", "r²SCAN+rVV10 single point with independent-particle optics (36 atoms, 54 k-points, 1 k-point for the optics, 84 empty bands, spin-polarised): 2.5 min on 16 vCPUs (Intel Xeon).", "Together these used 3.4 vCPU-hours."]}}